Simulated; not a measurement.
{"material": "amorphous Si₀.₆Zr₀.₄O₁.₄₅N₀.₃₆ on GaN", "family": "amorphous insulators on GaN and silicon carbide", "design": {"channel": "GaN", "host": "Si", "guest": "Zr", "share": 0.4, "nitrogen": 0.2}, "what": "one periodic stack of amorphous Si₀.₆Zr₀.₄O₁.₄₅N₀.₃₆ and GaN(0001), with two interfaces", "formula": "Ga120Zr16H18N136O65Si24", "method": "Quenched from the melt with the learned potential PET-MAD, and partly relaxed in r²SCAN with the channel's inner planes held. The barriers use this stack's line-up, HSE06 edges for the channel, and dielectric-dependent PBE0 edges for the vibrating glass. The channel is two mirrored halves, whose backs are capped with hydrogen and face each other across a gap.", "check_against_measurements": {"summary": "Barriers for holes were compared with 18 photoemission values from three groups, mostly of simple oxides on GaN. A change of insulator within one group's values was 0.63 eV off, against 1.03 eV for predicting no change, but among the metal oxides alone it was hardly better than predicting no change. Barriers for electrons failed the same check (1.6 eV off, no better than no change), and oxynitrides, the interface's own dipole and the other properties are unchecked.", "properties": {"barrier for holes": {"bar": "missed, with an error in a change of 0.63 eV, where 0.5 was allowed and predicting no change gives 1.03", "least_change_taken_as_resolved": "0.65 eV"}}, "failed": {"barrier for electrons": "an error in a change of 1.63 eV, against a bar of 0.50 and 1.60 for predicting no change"}}, "known_limit": "Against 12 measured cases on GaN and SiC, ten of this method's conduction edges were within about 0.8 eV, as often high as low. MgO's was about 3 eV too low, and that of an oxide of Al and Ti 1.5 eV too high. So a change in the barrier for electrons between insulators was no better than predicting none.", "caveats": ["By our own rule, a cell is partly crystallised if its cations' strongest Bragg peak is over half a perfect crystal's. Glassy ones have 0.15 to 0.4 of it, and some lie between.", "The hybrid's gaps of these glasses can miss those of real films by about 2 eV either way. Silica's is 9.9 eV against a measured 8.9 (Afanas'ev and Stesmans, 2000), and MgO's barriers on GaN are 2.3 eV for holes and 0.1 for electrons, against a measured 1.2 and 2.8 (Supardan and colleagues, 2019)."], "against_photoemission": "This very pair wasn't compared. In the check's SiO₂ on GaN, the barrier for holes is within 0.1 eV of the median of 2 series of measurements (whose values span 1.2 eV). Nitrogen moves the valence edge, and this design may miss by another amount.", "quench_ps": 13.8, "partly_crystallised": false, "strongest_bragg_peak_of_the_cations": 0.201, "barriers_ev": {"electrons": 1.952, "holes": 0.778}, "r2scan_gap_at_one_k_point_ev": 1.686, "largest_force_left_ev_angstrom": 0.043, "structure_from_learned_potential": {"lattice_angstrom": [[9.567, 5.524, 0.0], [-9.567, 5.524, 0.0], [0.0, 0.0, 45.816]], "sites_fractional": [["Ga", 0.9954, 0.4952, 0.617], ["Ga", 0.1727, 0.8473, 0.6144], ["Ga", 0.003, 0.0035, 0.6037], ["Ga", 0.1642, 0.3372, 0.6091], ["Ga", 0.3361, 0.6727, 0.6142], ["Ga", 0.3373, 0.1736, 0.609], ["Ga", 0.5038, 0.5081, 0.6082], ["Ga", 0.6732, 0.8578, 0.6187], ["Ga", 0.5025, 0.0111, 0.6135], ["Ga", 0.6739, 0.3426, 0.6107], ["Ga", 0.8372, 0.6785, 0.6145], ["Ga", 0.8315, 0.1578, 0.6127], ["N", 0.1657, 0.6707, 0.6024], ["N", 0.3355, 0.0064, 0.5971], ["N", 0.1707, 0.1712, 0.5965], ["N", 0.336, 0.5065, 0.5977], ["N", 0.5026, 0.8419, 0.6007], ["N", 0.5034, 0.3408, 0.5977], ["N", 0.6717, 0.6767, 0.6], ["N", 0.8366, 0.9973, 0.5951], ["N", 0.6698, 0.1728, 0.5985], ["N", 0.843, 0.5147, 0.5992], ["N", 0.0041, 0.8359, 0.5978], ["N", 0.9941, 0.3322, 0.598], ["Ga", 0.1658, 0.6664, 0.5577], ["Ga", 0.3336, 0.9995, 0.5552], ["Ga", 0.1681, 0.1681, 0.5538], ["Ga", 0.3339, 0.5018, 0.555], ["Ga", 0.5014, 0.8347, 0.5573], ["Ga", 0.5013, 0.3345, 0.5547], ["Ga", 0.6697, 0.6703, 0.5566], ["Ga", 0.8313, 0.9991, 0.5539], ["Ga", 0.6668, 0.1668, 0.556], ["Ga", 0.8363, 0.5031, 0.5565], ["Ga", 0.0004, 0.8312, 0.555], ["Ga", 0.9976, 0.3331, 0.5558], ["N", 0.0, 0.5, 0.5417], ["N", 0.1667, 0.8333, 0.5417], ["N", 0.0, 0.0, 0.5417], ["N", 0.1667, 0.3333, 0.5417], ["N", 0.3333, 0.6667, 0.5417], ["N", 0.3333, 0.1667, 0.5417], ["N", 0.5, 0.5, 0.5417], ["N", 0.6667, 0.8333, 0.5417], ["N", 0.5, 0.0, 0.5417], ["N", 0.6667, 0.3333, 0.5417], ["N", 0.8333, 0.6667, 0.5417], ["N", 0.8333, 0.1667, 0.5417], ["Ga", 0.0, 0.5, 0.499], ["Ga", 0.1667, 0.8333, 0.499], ["Ga", 0.0, 0.0, 0.499], ["Ga", 0.1667, 0.3333, 0.499], ["Ga", 0.3333, 0.6667, 0.499], ["Ga", 0.3333, 0.1667, 0.499], ["Ga", 0.5, 0.5, 0.499], ["Ga", 0.6667, 0.8333, 0.499], ["Ga", 0.5, 0.0, 0.499], ["Ga", 0.6667, 0.3333, 0.499], ["Ga", 0.8333, 0.6667, 0.499], ["Ga", 0.8333, 0.1667, 0.499], ["N", 0.1667, 0.6667, 0.485], ["N", 0.3333, 1.0, 0.485], ["N", 0.1667, 0.1667, 0.485], ["N", 0.3333, 0.5, 0.485], ["N", 0.5, 0.8333, 0.485], ["N", 0.5, 0.3333, 0.485], ["N", 0.6667, 0.6667, 0.485], ["N", 0.8333, 1.0, 0.485], ["N", 0.6667, 0.1667, 0.485], ["N", 0.8333, 0.5, 0.485], ["N", 0.0, 0.8333, 0.485], ["N", 1.0, 0.3333, 0.485], ["Ga", 0.1667, 0.6667, 0.4423], ["Ga", 0.3333, 1.0, 0.4423], ["Ga", 0.1667, 0.1667, 0.4423], ["Ga", 0.3333, 0.5, 0.4423], ["Ga", 0.5, 0.8333, 0.4423], ["Ga", 0.5, 0.3333, 0.4423], ["Ga", 0.6667, 0.6667, 0.4423], ["Ga", 0.8333, 1.0, 0.4423], ["Ga", 0.6667, 0.1667, 0.4423], ["Ga", 0.8333, 0.5, 0.4423], ["Ga", 0.0, 0.8333, 0.4423], ["Ga", 1.0, 0.3333, 0.4423], ["N", 0.0, 0.5, 0.4284], ["N", 0.1667, 0.8333, 0.4284], ["N", 0.0, 0.0, 0.4284], ["N", 0.1667, 0.3333, 0.4284], ["N", 0.3333, 0.6667, 0.4284], ["N", 0.3333, 0.1667, 0.4284], ["N", 0.5, 0.5, 0.4284], ["N", 0.6667, 0.8333, 0.4284], ["N", 0.5, 0.0, 0.4284], ["N", 0.6667, 0.3333, 0.4284], ["N", 0.8333, 0.6667, 0.4284], ["N", 0.8333, 0.1667, 0.4284], ["Ga", 0.0, 0.5, 0.3856], ["Ga", 0.1667, 0.8333, 0.3856], ["Ga", 0.0, 0.0, 0.3856], ["Ga", 0.1667, 0.3333, 0.3856], ["Ga", 0.3333, 0.6667, 0.3856], ["Ga", 0.3333, 0.1667, 0.3856], ["Ga", 0.5, 0.5, 0.3856], ["Ga", 0.6667, 0.8333, 0.3856], ["Ga", 0.5, 0.0, 0.3856], ["Ga", 0.6667, 0.3333, 0.3856], ["Ga", 0.8333, 0.6667, 0.3856], ["Ga", 0.8333, 0.1667, 0.3856], ["N", 0.1667, 0.6667, 0.3717], ["N", 0.3333, 1.0, 0.3717], ["N", 0.1667, 0.1667, 0.3717], ["N", 0.3333, 0.5, 0.3717], ["N", 0.5, 0.8333, 0.3717], ["N", 0.5, 0.3333, 0.3717], ["N", 0.6667, 0.6667, 0.3717], ["N", 0.8333, 1.0, 0.3717], ["N", 0.6667, 0.1667, 0.3717], ["N", 0.8333, 0.5, 0.3717], ["N", 0.0, 0.8333, 0.3717], ["N", 1.0, 0.3333, 0.3717], ["H", 0.3333, 1.0, 0.3494], ["H", 0.1667, 0.1667, 0.3494], ["H", 0.3333, 0.5, 0.3494], ["H", 0.5, 0.8333, 0.3494], ["H", 0.6667, 0.6667, 0.3494], ["H", 0.6667, 0.1667, 0.3494], ["H", 0.8333, 0.5, 0.3494], ["H", 0.0, 0.8333, 0.3494], ["H", 1.0, 0.3333, 0.3494], ["Ga", 1.0, 0.4955, 0.0006], ["Ga", 0.1698, 0.8338, 0.9992], ["Ga", 0.9957, 0.9993, 0.9991], ["Ga", 0.1731, 0.3366, 0.0005], ["Ga", 0.3397, 0.6662, 0.0013], ["Ga", 0.3376, 0.1686, 0.0011], ["Ga", 0.5042, 0.5016, 0.0035], ["Ga", 0.6693, 0.8317, 0.9994], ["Ga", 0.5028, 0.0024, 0.0027], ["Ga", 0.6686, 0.331, 0.0018], ["Ga", 0.8345, 0.6646, 0.9967], ["Ga", 0.835, 0.1664, 0.9963], ["N", 0.1683, 0.6646, 0.0131], ["N", 0.331, 0.0003, 0.0146], ["N", 0.1678, 0.1654, 0.0131], ["N", 0.3368, 0.5006, 0.0154], ["N", 0.5039, 0.8336, 0.0147], ["N", 0.5013, 0.332, 0.0158], ["N", 0.6731, 0.6672, 0.0145], ["N", 0.8329, 0.0021, 0.0137], ["N", 0.6724, 0.1673, 0.0144], ["N", 0.8362, 0.501, 0.0135], ["N", 0.0004, 0.8327, 0.0119], ["N", 0.0028, 0.3312, 0.0133], ["Ga", 0.1668, 0.6664, 0.0564], ["Ga", 0.3324, 0.9999, 0.057], ["Ga", 0.1665, 0.1661, 0.0563], ["Ga", 0.3334, 0.5, 0.0575], ["Ga", 0.5012, 0.8331, 0.0569], ["Ga", 0.5, 0.3327, 0.0576], ["Ga", 0.6688, 0.6678, 0.0567], ["Ga", 0.8332, 0.0009, 0.056], ["Ga", 0.6686, 0.1669, 0.0567], ["Ga", 0.8338, 0.5011, 0.0564], ["Ga", 0.9996, 0.8331, 0.0555], ["Ga", 0.9996, 0.3321, 0.0562], ["N", 0.0, 0.5, 0.0707], ["N", 0.1667, 0.8333, 0.0707], ["N", 0.0, 0.0, 0.0707], ["N", 0.1667, 0.3333, 0.0707], ["N", 0.3333, 0.6667, 0.0707], ["N", 0.3333, 0.1667, 0.0707], ["N", 0.5, 0.5, 0.0707], ["N", 0.6667, 0.8333, 0.0707], ["N", 0.5, 0.0, 0.0707], ["N", 0.6667, 0.3333, 0.0707], ["N", 0.8333, 0.6667, 0.0707], ["N", 0.8333, 0.1667, 0.0707], ["Ga", 0.0, 0.5, 0.1134], ["Ga", 0.1667, 0.8333, 0.1134], ["Ga", 0.0, 0.0, 0.1134], ["Ga", 0.1667, 0.3333, 0.1134], ["Ga", 0.3333, 0.6667, 0.1134], ["Ga", 0.3333, 0.1667, 0.1134], ["Ga", 0.5, 0.5, 0.1134], ["Ga", 0.6667, 0.8333, 0.1134], ["Ga", 0.5, 0.0, 0.1134], ["Ga", 0.6667, 0.3333, 0.1134], ["Ga", 0.8333, 0.6667, 0.1134], ["Ga", 0.8333, 0.1667, 0.1134], ["N", 0.1667, 0.6667, 0.1273], ["N", 0.3333, 1.0, 0.1273], ["N", 0.1667, 0.1667, 0.1273], ["N", 0.3333, 0.5, 0.1273], ["N", 0.5, 0.8333, 0.1273], ["N", 0.5, 0.3333, 0.1273], ["N", 0.6667, 0.6667, 0.1273], ["N", 0.8333, 1.0, 0.1273], ["N", 0.6667, 0.1667, 0.1273], ["N", 0.8333, 0.5, 0.1273], ["N", 0.0, 0.8333, 0.1273], ["N", 1.0, 0.3333, 0.1273], ["Ga", 0.1667, 0.6667, 0.1701], ["Ga", 0.3333, 1.0, 0.1701], ["Ga", 0.1667, 0.1667, 0.1701], ["Ga", 0.3333, 0.5, 0.1701], ["Ga", 0.5, 0.8333, 0.1701], ["Ga", 0.5, 0.3333, 0.1701], ["Ga", 0.6667, 0.6667, 0.1701], ["Ga", 0.8333, 1.0, 0.1701], ["Ga", 0.6667, 0.1667, 0.1701], ["Ga", 0.8333, 0.5, 0.1701], ["Ga", 0.0, 0.8333, 0.1701], ["Ga", 1.0, 0.3333, 0.1701], ["N", 0.0, 0.5, 0.184], ["N", 0.1667, 0.8333, 0.184], ["N", 0.0, 0.0, 0.184], ["N", 0.1667, 0.3333, 0.184], ["N", 0.3333, 0.6667, 0.184], ["N", 0.3333, 0.1667, 0.184], ["N", 0.5, 0.5, 0.184], ["N", 0.6667, 0.8333, 0.184], ["N", 0.5, 0.0, 0.184], ["N", 0.6667, 0.3333, 0.184], ["N", 0.8333, 0.6667, 0.184], ["N", 0.8333, 0.1667, 0.184], ["Ga", 0.0, 0.5, 0.2267], ["Ga", 0.1667, 0.8333, 0.2267], ["Ga", 0.0, 0.0, 0.2267], ["Ga", 0.1667, 0.3333, 0.2267], ["Ga", 0.3333, 0.6667, 0.2267], ["Ga", 0.3333, 0.1667, 0.2267], ["Ga", 0.5, 0.5, 0.2267], ["Ga", 0.6667, 0.8333, 0.2267], ["Ga", 0.5, 0.0, 0.2267], ["Ga", 0.6667, 0.3333, 0.2267], ["Ga", 0.8333, 0.6667, 0.2267], ["Ga", 0.8333, 0.1667, 0.2267], ["N", 0.1667, 0.6667, 0.2407], ["N", 0.3333, 1.0, 0.2407], ["N", 0.1667, 0.1667, 0.2407], ["N", 0.3333, 0.5, 0.2407], ["N", 0.5, 0.8333, 0.2407], ["N", 0.5, 0.3333, 0.2407], ["N", 0.6667, 0.6667, 0.2407], ["N", 0.8333, 1.0, 0.2407], ["N", 0.6667, 0.1667, 0.2407], ["N", 0.8333, 0.5, 0.2407], ["N", 0.0, 0.8333, 0.2407], ["N", 1.0, 0.3333, 0.2407], ["H", 0.3333, 1.0, 0.263], ["H", 0.1667, 0.1667, 0.263], ["H", 0.3333, 0.5, 0.263], ["H", 0.5, 0.8333, 0.263], ["H", 0.6667, 0.6667, 0.263], ["H", 0.6667, 0.1667, 0.263], ["H", 0.8333, 0.5, 0.263], ["H", 0.0, 0.8333, 0.263], ["H", 1.0, 0.3333, 0.263], ["O", 0.8489, 0.7877, 0.7859], ["O", 0.0917, 0.7243, 0.7595], ["Zr", 0.9553, 0.3542, 0.8083], ["O", 0.3672, 0.9345, 0.8996], ["N", 0.1751, 0.9259, 0.6529], ["Zr", 0.9517, 0.6164, 0.7289], ["Si", 0.3383, 0.1879, 0.7872], ["O", 0.9797, 0.4736, 0.9586], ["O", 0.5091, 0.0021, 0.7382], ["O", 0.1478, 0.3747, 0.7854], ["Zr", 0.0262, 0.6626, 0.9334], ["N", 0.9568, 0.207, 0.6894], ["O", 0.2009, 0.6467, 0.9191], ["O", 0.7016, 0.3374, 0.864], ["Si", 0.7824, 0.1104, 0.6781], ["Zr", 0.9767, 0.9011, 0.8853], ["Si", 0.0386, 0.057, 0.8212], ["Si", 0.7915, 0.3834, 0.6731], ["O", 0.2095, 0.3537, 0.9605], ["O", 0.6052, 0.7263, 0.6529], ["N", 0.1568, 0.3188, 0.6489], ["O", 0.4992, 0.4322, 0.8609], ["N", 0.9377, 0.906, 0.8395], ["O", 0.181, 0.0139, 0.9151], ["O", 0.0401, 0.7617, 0.698], ["O", 0.7754, 0.347, 0.8078], ["Si", 0.0414, 0.1236, 0.7041], ["N", 0.0223, 0.1337, 0.7401], ["Zr", 0.4357, 0.587, 0.8586], ["O", 0.5189, 0.4488, 0.7241], ["O", 0.804, 0.7713, 0.7272], ["N", 0.7587, 0.0326, 0.6454], ["Zr", 0.7367, 0.8081, 0.6899], ["O", 0.453, 0.2062, 0.8112], ["Si", 0.6581, 0.4294, 0.7283], ["O", 0.425, 0.4608, 0.6634], ["O", 0.7407, 0.1244, 0.8817], ["O", 0.9003, 0.2506, 0.7675], ["O", 0.8764, 0.7649, 0.6544], ["O", 0.9999, 0.098, 0.9022], ["O", 0.592, 0.6596, 0.7613], ["Si", 0.0649, 0.3671, 0.6723], ["O", 0.5533, 0.4004, 0.9167], ["Zr", 0.2799, 0.5132, 0.9267], ["Si", 0.6416, 0.9854, 0.734], ["Si", 0.8065, 0.2923, 0.878], ["N", 0.7608, 0.5423, 0.7553], ["O", 0.3912, 0.5418, 0.8145], ["N", 0.6906, 0.8194, 0.9591], ["O", 0.4172, 0.1839, 0.8852], ["Zr", 0.5492, 0.954, 0.8751], ["O", 0.9939, 0.0277, 0.959], ["O", 0.0604, 0.3541, 0.9183], ["Zr", 0.786, 0.9831, 0.9307], ["Zr", 0.0979, 0.373, 0.7389], ["O", 0.8474, 0.3673, 0.9102], ["O", 0.943, 0.3331, 0.856], ["O", 0.3407, 0.1997, 0.6523], ["Si", 0.9015, 0.1033, 0.7655], ["O", 0.535, 0.789, 0.8564], ["O", 0.0026, 0.4711, 0.7333], ["O", 0.2944, 0.8114, 0.7989], ["O", 0.6389, 0.3225, 0.9624], ["Si", 0.7535, 0.6905, 0.7595], ["Zr", 0.3819, 0.8389, 0.9382], ["Si", 0.9024, 0.7603, 0.8183], ["Zr", 0.65, 0.394, 0.8283], ["O", 0.1803, 0.4499, 0.6982], ["N", 0.9598, 0.4288, 0.6574], ["N", 0.8403, 0.1781, 0.9547], ["O", 0.6903, 0.3903, 0.6485], ["O", 0.8441, 0.6532, 0.9552], ["N", 0.0634, 0.7797, 0.8166], ["O", 0.5231, 0.4904, 0.9633], ["Si", 0.2946, 0.0257, 0.8912], ["O", 0.984, 0.9691, 0.6879], ["O", 0.3419, 0.0985, 0.7589], ["O", 0.2418, 0.5012, 0.8718], ["O", 0.3603, 0.2125, 0.9584], ["O", 0.7712, 0.6041, 0.8278], ["O", 0.2117, 0.2177, 0.6968], ["Si", 0.316, 0.4536, 0.7862], ["O", 0.3402, 0.6506, 0.6541], ["O", 0.3627, 0.6637, 0.9608], ["O", 0.7235, 0.2171, 0.6824], ["N", 0.7858, 0.8252, 0.904], ["Si", 0.4343, 0.3369, 0.8906], ["N", 0.7774, 0.4724, 0.7014], ["Zr", 0.282, 0.9526, 0.8238], ["O", 0.3623, 0.338, 0.7792], ["Si", 0.4889, 0.5734, 0.7341], ["O", 0.3646, 0.0699, 0.7015], ["O", 0.9404, 0.082, 0.7983], ["O", 0.4677, 0.9909, 0.9643], ["Si", 0.4533, 0.6234, 0.6701], ["O", 0.5833, 0.2612, 0.7349], ["Si", 0.1267, 0.7105, 0.7928], ["Zr", 0.1019, 0.292, 0.8778], ["O", 0.1854, 0.0771, 0.8032], ["O", 0.7307, 0.986, 0.7611], ["O", 0.4597, 0.0369, 0.6511], ["Si", 0.9226, 0.3315, 0.9378], ["O", 0.1042, 0.1946, 0.8417], ["N", 0.5179, 0.6738, 0.7044], ["O", 0.1738, 0.8108, 0.9586], ["O", 0.4737, 0.6042, 0.9073], ["Si", 0.3369, 0.0494, 0.6663], ["Si", 0.283, 0.3049, 0.6667], ["Si", 0.4465, 0.1106, 0.7326], ["O", 0.5724, 0.908, 0.9178], ["Si", 0.5181, 0.3478, 0.9508], ["O", 0.3355, 0.5164, 0.7512], ["Si", 0.0261, 0.8519, 0.673], ["Zr", 0.1607, 0.1698, 0.9367], ["N", 0.7055, 0.9751, 0.7027], ["Zr", 0.6726, 0.6692, 0.9322], ["O", 0.196, 0.9672, 0.8627], ["O", 0.9866, 0.7321, 0.8983], ["O", 0.4532, 0.9978, 0.8449], ["O", 0.0694, 0.5477, 0.8015], ["N", 0.2797, 0.3182, 0.9024]]}, "structure_after_r2scan": {"lattice_angstrom": [[9.567, 5.524, 0.0], [-9.567, 5.524, 0.0], [0.0, 0.0, 45.816]], "sites_fractional": [["Ga", 0.9883, 0.4878, 0.6177], ["Ga", 0.1671, 0.8425, 0.6144], ["Ga", 0.001, 0.0012, 0.6045], ["Ga", 0.16, 0.3334, 0.6096], ["Ga", 0.3304, 0.6678, 0.6147], ["Ga", 0.3343, 0.1705, 0.6094], ["Ga", 0.5011, 0.5064, 0.6086], ["Ga", 0.6669, 0.8514, 0.6188], ["Ga", 0.4988, 0.0064, 0.6142], ["Ga", 0.6687, 0.3381, 0.6108], ["Ga", 0.8333, 0.6753, 0.6142], ["Ga", 0.8249, 0.1518, 0.613], ["N", 0.1601, 0.6656, 0.6026], ["N", 0.3315, 0.003, 0.5974], ["N", 0.1686, 0.1688, 0.5965], ["N", 0.3322, 0.5029, 0.598], ["N", 0.4968, 0.8367, 0.6007], ["N", 0.4996, 0.3383, 0.5978], ["N", 0.6684, 0.6747, 0.5998], ["N", 0.8343, 0.9943, 0.5954], ["N", 0.6647, 0.1687, 0.5984], ["N", 0.8379, 0.5099, 0.5995], ["N", 0.0003, 0.8329, 0.5976], ["N", 0.9897, 0.328, 0.5982], ["Ga", 0.165, 0.6657, 0.5579], ["Ga", 0.3333, 0.9993, 0.5555], ["Ga", 0.1677, 0.1677, 0.5541], ["Ga", 0.3333, 0.5014, 0.5553], ["Ga", 0.5004, 0.8341, 0.5574], ["Ga", 0.5006, 0.3341, 0.5549], ["Ga", 0.669, 0.6701, 0.5566], ["Ga", 0.8316, 0.9991, 0.5542], ["Ga", 0.6661, 0.1661, 0.5561], ["Ga", 0.8358, 0.5026, 0.5567], ["Ga", 0.0001, 0.8313, 0.5551], ["Ga", 0.9969, 0.3327, 0.5561], ["N", 0.0, 0.5, 0.5417], ["N", 0.1667, 0.8333, 0.5417], ["N", 0.0, 0.0, 0.5417], ["N", 0.1667, 0.3333, 0.5417], ["N", 0.3333, 0.6667, 0.5417], ["N", 0.3333, 0.1667, 0.5417], ["N", 0.5, 0.5, 0.5417], ["N", 0.6667, 0.8333, 0.5417], ["N", 0.5, 0.0, 0.5417], ["N", 0.6667, 0.3333, 0.5417], ["N", 0.8333, 0.6667, 0.5417], ["N", 0.8333, 0.1667, 0.5417], ["Ga", 0.0, 0.5, 0.499], ["Ga", 0.1667, 0.8333, 0.499], ["Ga", 0.0, 0.0, 0.499], ["Ga", 0.1667, 0.3333, 0.499], ["Ga", 0.3333, 0.6667, 0.499], ["Ga", 0.3333, 0.1667, 0.499], ["Ga", 0.5, 0.5, 0.499], ["Ga", 0.6667, 0.8333, 0.499], ["Ga", 0.5, 0.0, 0.499], ["Ga", 0.6667, 0.3333, 0.499], ["Ga", 0.8333, 0.6667, 0.499], ["Ga", 0.8333, 0.1667, 0.499], ["N", 0.1667, 0.6667, 0.485], ["N", 0.3333, 1.0, 0.485], ["N", 0.1667, 0.1667, 0.485], ["N", 0.3333, 0.5, 0.485], ["N", 0.5, 0.8333, 0.485], ["N", 0.5, 0.3333, 0.485], ["N", 0.6667, 0.6667, 0.485], ["N", 0.8333, 1.0, 0.485], ["N", 0.6667, 0.1667, 0.485], ["N", 0.8333, 0.5, 0.485], ["N", 0.0, 0.8333, 0.485], ["N", 1.0, 0.3333, 0.485], ["Ga", 0.1667, 0.6667, 0.4423], ["Ga", 0.3333, 1.0, 0.4423], ["Ga", 0.1667, 0.1667, 0.4423], ["Ga", 0.3333, 0.5, 0.4423], ["Ga", 0.5, 0.8333, 0.4423], ["Ga", 0.5, 0.3333, 0.4423], ["Ga", 0.6667, 0.6667, 0.4423], ["Ga", 0.8333, 1.0, 0.4423], ["Ga", 0.6667, 0.1667, 0.4423], ["Ga", 0.8333, 0.5, 0.4423], ["Ga", 0.0, 0.8333, 0.4423], ["Ga", 1.0, 0.3333, 0.4423], ["N", 0.0, 0.5, 0.4284], ["N", 0.1667, 0.8333, 0.4284], ["N", 0.0, 0.0, 0.4284], ["N", 0.1667, 0.3333, 0.4284], ["N", 0.3333, 0.6667, 0.4284], ["N", 0.3333, 0.1667, 0.4284], ["N", 0.5, 0.5, 0.4284], ["N", 0.6667, 0.8333, 0.4284], ["N", 0.5, 0.0, 0.4284], ["N", 0.6667, 0.3333, 0.4284], ["N", 0.8333, 0.6667, 0.4284], ["N", 0.8333, 0.1667, 0.4284], ["Ga", 0.0, 0.5, 0.3856], ["Ga", 0.1667, 0.8333, 0.3856], ["Ga", 0.0, 0.0, 0.3856], ["Ga", 0.1667, 0.3333, 0.3856], ["Ga", 0.3333, 0.6667, 0.3856], ["Ga", 0.3333, 0.1667, 0.3856], ["Ga", 0.5, 0.5, 0.3856], ["Ga", 0.6667, 0.8333, 0.3856], ["Ga", 0.5, 0.0, 0.3856], ["Ga", 0.6667, 0.3333, 0.3856], ["Ga", 0.8333, 0.6667, 0.3856], ["Ga", 0.8333, 0.1667, 0.3856], ["N", 0.1667, 0.6667, 0.3717], ["N", 0.3333, 1.0, 0.3717], ["N", 0.1667, 0.1667, 0.3717], ["N", 0.3333, 0.5, 0.3717], ["N", 0.5, 0.8333, 0.3717], ["N", 0.5, 0.3333, 0.3717], ["N", 0.6667, 0.6667, 0.3717], ["N", 0.8333, 1.0, 0.3717], ["N", 0.6667, 0.1667, 0.3717], ["N", 0.8333, 0.5, 0.3717], ["N", 0.0, 0.8333, 0.3717], ["N", 1.0, 0.3333, 0.3717], ["H", 0.3333, 1.0, 0.3494], ["H", 0.1667, 0.1667, 0.3494], ["H", 0.3333, 0.5, 0.3494], ["H", 0.5, 0.8333, 0.3494], ["H", 0.6667, 0.6667, 0.3494], ["H", 0.6667, 0.1667, 0.3494], ["H", 0.8333, 0.5, 0.3494], ["H", 0.0, 0.8333, 0.3494], ["H", 1.0, 0.3333, 0.3494], ["Ga", 0.9985, 0.4931, 0.0005], ["Ga", 0.1679, 0.8313, 0.9992], ["Ga", 0.9947, 0.9976, 0.9994], ["Ga", 0.1722, 0.3352, 0.0002], ["Ga", 0.3383, 0.6643, 0.0009], ["Ga", 0.3358, 0.1669, 0.0011], ["Ga", 0.5032, 0.4997, 0.0034], ["Ga", 0.6679, 0.8298, 0.9992], ["Ga", 0.501, 0.0003, 0.0025], ["Ga", 0.667, 0.3294, 0.0017], ["Ga", 0.8335, 0.6627, 0.997], ["Ga", 0.8335, 0.1644, 0.9964], ["N", 0.167, 0.6624, 0.0131], ["N", 0.3296, 0.9987, 0.0145], ["N", 0.1669, 0.1646, 0.0133], ["N", 0.3363, 0.4993, 0.0152], ["N", 0.5023, 0.8316, 0.0146], ["N", 0.4999, 0.3303, 0.0158], ["N", 0.6721, 0.6654, 0.0144], ["N", 0.8316, 0.0002, 0.0137], ["N", 0.6707, 0.1655, 0.0143], ["N", 0.8351, 0.4989, 0.0135], ["N", 0.9994, 0.8309, 0.0122], ["N", 0.0019, 0.3296, 0.0133], ["Ga", 0.1667, 0.6661, 0.0562], ["Ga", 0.3323, 0.9998, 0.0569], ["Ga", 0.1664, 0.1662, 0.0563], ["Ga", 0.3333, 0.4999, 0.0573], ["Ga", 0.501, 0.8329, 0.0568], ["Ga", 0.4999, 0.3326, 0.0576], ["Ga", 0.6687, 0.6676, 0.0566], ["Ga", 0.8328, 0.0007, 0.056], ["Ga", 0.6683, 0.1667, 0.0566], ["Ga", 0.8336, 0.5008, 0.0563], ["Ga", 0.9994, 0.8328, 0.0556], ["Ga", 0.9995, 0.332, 0.0561], ["N", 0.0, 0.5, 0.0707], ["N", 0.1667, 0.8333, 0.0707], ["N", 0.0, 0.0, 0.0707], ["N", 0.1667, 0.3333, 0.0707], ["N", 0.3333, 0.6667, 0.0707], ["N", 0.3333, 0.1667, 0.0707], ["N", 0.5, 0.5, 0.0707], ["N", 0.6667, 0.8333, 0.0707], ["N", 0.5, 0.0, 0.0707], ["N", 0.6667, 0.3333, 0.0707], ["N", 0.8333, 0.6667, 0.0707], ["N", 0.8333, 0.1667, 0.0707], ["Ga", 0.0, 0.5, 0.1134], ["Ga", 0.1667, 0.8333, 0.1134], ["Ga", 0.0, 0.0, 0.1134], ["Ga", 0.1667, 0.3333, 0.1134], ["Ga", 0.3333, 0.6667, 0.1134], ["Ga", 0.3333, 0.1667, 0.1134], ["Ga", 0.5, 0.5, 0.1134], ["Ga", 0.6667, 0.8333, 0.1134], ["Ga", 0.5, 0.0, 0.1134], ["Ga", 0.6667, 0.3333, 0.1134], ["Ga", 0.8333, 0.6667, 0.1134], ["Ga", 0.8333, 0.1667, 0.1134], ["N", 0.1667, 0.6667, 0.1273], ["N", 0.3333, 1.0, 0.1273], ["N", 0.1667, 0.1667, 0.1273], ["N", 0.3333, 0.5, 0.1273], ["N", 0.5, 0.8333, 0.1273], ["N", 0.5, 0.3333, 0.1273], ["N", 0.6667, 0.6667, 0.1273], ["N", 0.8333, 1.0, 0.1273], ["N", 0.6667, 0.1667, 0.1273], ["N", 0.8333, 0.5, 0.1273], ["N", 0.0, 0.8333, 0.1273], ["N", 1.0, 0.3333, 0.1273], ["Ga", 0.1667, 0.6667, 0.1701], ["Ga", 0.3333, 1.0, 0.1701], ["Ga", 0.1667, 0.1667, 0.1701], ["Ga", 0.3333, 0.5, 0.1701], ["Ga", 0.5, 0.8333, 0.1701], ["Ga", 0.5, 0.3333, 0.1701], ["Ga", 0.6667, 0.6667, 0.1701], ["Ga", 0.8333, 1.0, 0.1701], ["Ga", 0.6667, 0.1667, 0.1701], ["Ga", 0.8333, 0.5, 0.1701], ["Ga", 0.0, 0.8333, 0.1701], ["Ga", 1.0, 0.3333, 0.1701], ["N", 0.0, 0.5, 0.184], ["N", 0.1667, 0.8333, 0.184], ["N", 0.0, 0.0, 0.184], ["N", 0.1667, 0.3333, 0.184], ["N", 0.3333, 0.6667, 0.184], ["N", 0.3333, 0.1667, 0.184], ["N", 0.5, 0.5, 0.184], ["N", 0.6667, 0.8333, 0.184], ["N", 0.5, 0.0, 0.184], ["N", 0.6667, 0.3333, 0.184], ["N", 0.8333, 0.6667, 0.184], ["N", 0.8333, 0.1667, 0.184], ["Ga", 0.0, 0.5, 0.2267], ["Ga", 0.1667, 0.8333, 0.2267], ["Ga", 0.0, 0.0, 0.2267], ["Ga", 0.1667, 0.3333, 0.2267], ["Ga", 0.3333, 0.6667, 0.2267], ["Ga", 0.3333, 0.1667, 0.2267], ["Ga", 0.5, 0.5, 0.2267], ["Ga", 0.6667, 0.8333, 0.2267], ["Ga", 0.5, 0.0, 0.2267], ["Ga", 0.6667, 0.3333, 0.2267], ["Ga", 0.8333, 0.6667, 0.2267], ["Ga", 0.8333, 0.1667, 0.2267], ["N", 0.1667, 0.6667, 0.2407], ["N", 0.3333, 1.0, 0.2407], ["N", 0.1667, 0.1667, 0.2407], ["N", 0.3333, 0.5, 0.2407], ["N", 0.5, 0.8333, 0.2407], ["N", 0.5, 0.3333, 0.2407], ["N", 0.6667, 0.6667, 0.2407], ["N", 0.8333, 1.0, 0.2407], ["N", 0.6667, 0.1667, 0.2407], ["N", 0.8333, 0.5, 0.2407], ["N", 0.0, 0.8333, 0.2407], ["N", 1.0, 0.3333, 0.2407], ["H", 0.3333, 1.0, 0.263], ["H", 0.1667, 0.1667, 0.263], ["H", 0.3333, 0.5, 0.263], ["H", 0.5, 0.8333, 0.263], ["H", 0.6667, 0.6667, 0.263], ["H", 0.6667, 0.1667, 0.263], ["H", 0.8333, 0.5, 0.263], ["H", 0.0, 0.8333, 0.263], ["H", 1.0, 0.3333, 0.263], ["O", 0.8303, 0.7708, 0.7865], ["O", 0.0597, 0.7199, 0.7603], ["Zr", 0.9372, 0.3418, 0.808], ["O", 0.3572, 0.9255, 0.8994], ["N", 0.162, 0.9159, 0.653], ["Zr", 0.934, 0.6022, 0.7289], ["Si", 0.3164, 0.1692, 0.7871], ["O", 0.9753, 0.4683, 0.9587], ["O", 0.4882, 0.9822, 0.7377], ["O", 0.1334, 0.3609, 0.7868], ["Zr", 0.0199, 0.6566, 0.9331], ["N", 0.9389, 0.1872, 0.6892], ["O", 0.1937, 0.6402, 0.9191], ["O", 0.6929, 0.3338, 0.8646], ["Si", 0.7655, 0.0932, 0.6781], ["Zr", 0.9692, 0.8964, 0.8851], ["Si", 0.0193, 0.0432, 0.8211], ["Si", 0.775, 0.3663, 0.6737], ["O", 0.206, 0.3501, 0.9603], ["O", 0.5904, 0.7096, 0.6533], ["N", 0.1411, 0.3018, 0.649], ["O", 0.4892, 0.4208, 0.8608], ["N", 0.9189, 0.8929, 0.8397], ["O", 0.1742, 0.0071, 0.9152], ["O", 0.0245, 0.7445, 0.6972], ["O", 0.7534, 0.3253, 0.8085], ["Si", 0.0248, 0.1073, 0.7048], ["N", 0.0066, 0.1186, 0.7407], ["Zr", 0.43, 0.5792, 0.8587], ["O", 0.4996, 0.4293, 0.7249], ["O", 0.7851, 0.7513, 0.7278], ["N", 0.7411, 0.0214, 0.6448], ["Zr", 0.7209, 0.7896, 0.6905], ["O", 0.4264, 0.1802, 0.8116], ["Si", 0.6397, 0.4106, 0.729], ["O", 0.4076, 0.4459, 0.6645], ["O", 0.729, 0.1199, 0.8823], ["O", 0.8871, 0.2399, 0.767], ["O", 0.8645, 0.7534, 0.654], ["O", 0.9926, 0.0925, 0.9024], ["O", 0.5743, 0.6412, 0.762], ["Si", 0.0477, 0.348, 0.6727], ["O", 0.5445, 0.3904, 0.9164], ["Zr", 0.2747, 0.5078, 0.9261], ["Si", 0.6228, 0.9687, 0.7335], ["Si", 0.7978, 0.2879, 0.8781], ["N", 0.741, 0.5225, 0.7561], ["O", 0.3796, 0.5294, 0.8148], ["N", 0.6851, 0.814, 0.959], ["O", 0.4093, 0.1741, 0.8847], ["Zr", 0.5401, 0.9463, 0.8747], ["O", 0.9918, 0.0208, 0.9596], ["O", 0.0545, 0.3473, 0.9182], ["Zr", 0.7753, 0.9771, 0.9305], ["Zr", 0.0852, 0.3617, 0.7401], ["O", 0.8423, 0.3635, 0.9104], ["O", 0.9331, 0.3262, 0.8561], ["O", 0.3298, 0.1887, 0.6526], ["Si", 0.8845, 0.0903, 0.7655], ["O", 0.529, 0.7808, 0.8569], ["O", 0.999, 0.4688, 0.7349], ["O", 0.2717, 0.7991, 0.7968], ["O", 0.6351, 0.3191, 0.9625], ["Si", 0.7355, 0.6711, 0.7604], ["Zr", 0.374, 0.8332, 0.9381], ["Si", 0.8851, 0.7465, 0.819], ["Zr", 0.6329, 0.381, 0.8285], ["O", 0.1626, 0.4296, 0.6987], ["N", 0.9438, 0.4117, 0.6578], ["N", 0.8367, 0.1731, 0.9549], ["O", 0.6751, 0.3733, 0.6489], ["O", 0.8416, 0.6496, 0.9558], ["N", 0.0453, 0.7642, 0.8183], ["O", 0.5209, 0.4863, 0.9633], ["Si", 0.2846, 0.0167, 0.8906], ["O", 0.9673, 0.9518, 0.6887], ["O", 0.3221, 0.0815, 0.7588], ["O", 0.2362, 0.4944, 0.8724], ["O", 0.3555, 0.2084, 0.9587], ["O", 0.7533, 0.5896, 0.8284], ["O", 0.1946, 0.1997, 0.697], ["Si", 0.3015, 0.4391, 0.787], ["O", 0.3276, 0.6396, 0.6544], ["O", 0.3576, 0.6588, 0.9605], ["O", 0.7087, 0.201, 0.6834], ["N", 0.7791, 0.822, 0.9045], ["Si", 0.4251, 0.3263, 0.8904], ["N", 0.7593, 0.4545, 0.7021], ["Zr", 0.2678, 0.94, 0.8233], ["O", 0.3474, 0.3229, 0.7802], ["Si", 0.4724, 0.5559, 0.7346], ["O", 0.3464, 0.055, 0.7016], ["O", 0.92, 0.0702, 0.7988], ["O", 0.4654, 0.9848, 0.9642], ["Si", 0.4381, 0.6091, 0.6707], ["O", 0.5656, 0.2423, 0.7354], ["Si", 0.1026, 0.6988, 0.7925], ["Zr", 0.0934, 0.2852, 0.8774], ["O", 0.1617, 0.0608, 0.8025], ["O", 0.7133, 0.9762, 0.761], ["O", 0.4467, 0.0242, 0.6515], ["Si", 0.918, 0.3265, 0.9377], ["O", 0.0879, 0.1797, 0.8421], ["N", 0.5018, 0.6576, 0.705], ["O", 0.1681, 0.8039, 0.9588], ["O", 0.4686, 0.5961, 0.9073], ["Si", 0.3239, 0.0374, 0.6665], ["Si", 0.2671, 0.2895, 0.6674], ["Si", 0.4278, 0.0928, 0.7328], ["O", 0.5625, 0.8988, 0.9173], ["Si", 0.5131, 0.3424, 0.9507], ["O", 0.3191, 0.4999, 0.7518], ["Si", 0.0127, 0.8394, 0.673], ["Zr", 0.1535, 0.1637, 0.9366], ["N", 0.6876, 0.9557, 0.7025], ["Zr", 0.6698, 0.6641, 0.9322], ["O", 0.184, 0.9595, 0.8624], ["O", 0.9775, 0.727, 0.8986], ["O", 0.4357, 0.9788, 0.8446], ["O", 0.0471, 0.5342, 0.7995], ["N", 0.2713, 0.3087, 0.9022]]}, "definitions": "The barrier for holes is the channel's valence edge less the insulator's, and that for electrons is the insulator's conduction edge less the channel's. By our own rule, the glass's valence edge passes over one filled level for every 20 anions, which in oxides usually puts it 0.2 to 0.7 eV under the highest, and with nitrogen can put it further. Its conduction edge passes over up to as many empty levels that are spread over fewer than ten atoms.", "run_times": ["r²SCAN and HSE06 on the channel's crystal (4 atoms): 11 s on 16 vCPUs (Intel Xeon).", "melt, quench and vibrations of the glass with PET-MAD, 6 runs (113 atoms): 2,945 to 4,755 s each on 4 vCPUs (AMD EPYC).", "r²SCAN relaxation of the glass in the DFT code, 6 runs (113 atoms): 124 to 334 s each on 16 vCPUs (AMD EPYC, Intel Xeon).", "levels of the glass in the DFT code, once with HSE06 and twice with dielectric-dependent PBE0, 6 runs (113 atoms): 223 to 421 s each on 16 vCPUs (AMD EPYC, Intel Xeon).", "melt and quench of the insulator on the channel with PET-MAD, 10 runs (289 atoms): 1,328 to 1,519 s each on 16 vCPUs (AMD EPYC).", "r²SCAN relaxation of the stack in the DFT code, 10 runs (379 atoms): 303 to 977 s each on 16 vCPUs (AMD EPYC, Intel Xeon)."]}